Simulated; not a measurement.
{"material": "A free film of wurtzite (P6₃mc) GaN with (10-10) faces, 6 layers of cations thick, in a 2×1 cell, at its crystal's own lattice, with 2 × (HCl taken up) on each face of the cell", "series": ["A free film of wurtzite (P6₃mc) GaN with (10-10) faces, 6 layers of cations thick, in a 2×1 cell, at its crystal's own lattice, with both faces ended alike. What changes is the ending.", "A free film of a compound in the phase wurtzite (P6₃mc) with (10-10) faces, 6 layers of cations thick, in a 2×1 cell, at its crystal's own lattice, with 2 × (HCl taken up) on each face of the cell. What changes is the compound."], "method": "Plane-wave PAW DFT in VASP 6.6.1, with static nuclei and a 600 eV cutoff, on a neutral periodic film of Ga24N24Cl4H4 with 14 Å of vacuum and a dipole correction. It was cut from the crystal's r²SCAN+rVV10 structure (indexed on a cell of 3.185, 3.185 and 5.188 Å at 90.0°, 90.0° and 120.0°), with a face of 6.369 × 5.188 Å at 90.0°. Energies are on a 3×2 k-mesh that is shifted off Γ. Levels are on a 3×4 one with Γ, which can miss a band's edge, and so are HSE06's energies, as differences from r²SCAN+rVV10's. One-shot HSE06 is HSE06's energy and levels on r²SCAN+rVV10's orbitals, without self-consistency. There is no vibrational energy, substrate or electrode. The learned potential PET-MAD, with an electrostatic term of ours, relaxed 660 arrangements of a face on 2 cuts of the crystal, with the inside held, and then 28 whole films. With its steps, r²SCAN+rVV10 relaxed 1 structure. No larger cell was searched, and no other phase unless the film fell into it. Its cations were cut only as they can be in the face's smallest cell. Every atom was free, with no symmetry. The other functionals' values are single points on that structure and on its crystal's. By our own marks, a film keeps its phase if at most a twentieth of its middle layers' bonds break, as few are new, and as vectors they lie within 0.28 Å of the crystal's on average. A bond that moves by over 1.2 Å counts as broken.", "known_errors": ["We have no measured energy for this sort of ending.", "The crystals' ionisation energies in HSE06, one-shot or self-consistent, against 9 from photoemission on oxides and GaN: 7% off on average (our mark is 10%), and 3 are too large in size; the changes between them are 71% off (mark 50%), and 24 of 27 go the right way. This missed our marks.", "A search with twice the effort, from another seed, found a lower form, by over 0.02 J/m², in 3 of 34 films with an ending or moved ions that keep their phase. The largest gain was 0.09 J/m², or 8% of their mean surface energy.", "The records give the forms so found, but a film with no such start may have missed as much.", "With hydrogen on the faces, the levels depend on which of several nearly tied arrangements is lowest. In 33 of our first 94 watered films with several forms, those within 0.1 eV of each other differed by over 0.5 eV in the vacuum's step, and by up to 1.9 eV, or 30% of an ionisation energy.", "In PBEsol, Quantum ESPRESSO's energies for each area differ from VASP's by 1.1% on average, in 82 of our bare films.", "On average over the 22 of our bare GaN films that had both, one-shot HSE06 differs from self-consistent HSE06 by 0.2% in the energy for each area, +0.15 eV (+2.4%) in the ionisation energy and -0.00 eV (-0.1%) in the gap."], "thickness_at_the_crystal's_density_nm": 1.65, "r²SCAN+rVV10_phase": "Of the 48 bonds that its middle has as cut, it has broken 0, and it has made 0 new. As vectors they lie 0.00 Å from the crystal's. The coordination there is 4.0. So it keeps its phase.", "energies": {"about": "The film's energy over that of its crystal and the gases, for the area of its two faces, so it's their mean. The cell takes up 4 HCl, as free molecules at 0 K.", "surface_energy_J_per_m2": {"r²SCAN+rVV10": -0.857, "r²SCAN": -0.912, "PBEsol": -0.881, "LDA": -1.05, "one-shot HSE06": -0.89}, "the_compound's_usual_phase": "wurtzite (P6₃mc)", "the_film's_energy_over_that_phase's_crystal_and_the_gases_meV_per_cation": {"r²SCAN+rVV10": -147.4, "r²SCAN": -156.8, "PBEsol": -151.5, "LDA": -180.5, "one-shot HSE06": -153.0}, "coverage": "6.05 × (HCl taken up) per nm²", "energy_of_the_change_from_the_bare_film_eV": {"for": "each (HCl taken up)", "r²SCAN+rVV10": -3.045, "r²SCAN": -2.875, "PBEsol": -2.735, "LDA": -3.058, "one-shot HSE06": -2.765, "methods_agree_on_the_sign": "yes"}}, "r²SCAN+rVV10_stress": {"about": "The film's stress beyond its crystal's, as the mean of its two faces. It's positive where a face would shrink, and x is along the cell's first axis.", "surface_stress_N_per_m": {"xx": -1.97, "yy": -0.8, "xy": -0.01}}, "r²SCAN+rVV10_polarisation": {"cations'_mean_shift_against_the_anions_along_x_y_and_the_normal_A": {"in_the_crystal": [0.0, 0.64, 0.0], "in_the_film's_middle": [0.0, 0.641, 0.0]}, "about_that_shift": "The film's is the crystal's, plus the mean change in each middle cation's offset from the centre of the 5 anions that are its nearest in the unstrained crystal.", "that_shift_in_the_middle_along_the_crystal's_as_percent_of_it": 100}, "levels_eV": {"the_top's_vacuum_over_the_bottom's": {"r²SCAN+rVV10": 0.0, "r²SCAN": 0.0, "PBEsol": 0.0, "LDA": 0.0}, "about_the_edges": "Against the vacuum beside each face. The film's own edges are its last filled and first empty levels, wherever in the film they lie. The crystal's edges are those of the bulk, placed by the mean potential at the middle layers' cations, so they leave out surface states and confinement.", "the_film's_own_edges": {"r²SCAN+rVV10": {"top": {"ionisation_energy": 7.09, "electron_affinity": 5.04}, "bottom": {"ionisation_energy": 7.09, "electron_affinity": 5.04}, "gap": 2.05}, "one-shot HSE06": {"top": {"ionisation_energy": 7.75, "electron_affinity": 4.72}, "bottom": {"ionisation_energy": 7.75, "electron_affinity": 4.72}, "gap": 3.03}}, "the_crystal's_edges": {"r²SCAN+rVV10": {"top": {"ionisation_energy": 7.65, "electron_affinity": 5.37}, "bottom": {"ionisation_energy": 7.65, "electron_affinity": 5.37}, "gap": 2.28}, "one-shot HSE06": {"top": {"ionisation_energy": 8.2, "electron_affinity": 5.04}, "bottom": {"ionisation_energy": 8.2, "electron_affinity": 5.04}, "gap": 3.16}}, "change_in_the_crystal's_ionisation_energy_from_the_bare_film_as_the_faces'_mean": {"r²SCAN+rVV10": 1.6, "one-shot HSE06": 1.6, "methods_agree_on_the_sign": "yes"}}, "r²SCAN+rVV10_structure": {"about": "Coordinations are Hoppe's effective ones, with their weighted bond lengths. An anion's charge is Bader's, with its hydrogens'. A face's anions are those down to 1.2 Å under its outer layer of cations.", "space_group_within_0.05_A": "Pmc2_1", "its_cut_leaves_two_like_faces": true, "the_crystal": {"coordination": 4.0, "bond_A": 1.949, "bader_charge_e": 1.62, "anions": ["4 N on 4 cations at 1.95 Å, -1.62 e"]}, "layers_of_cations_from_the_top": {"coordination": [3.9, 4.0, 4.0, 4.0, 4.0, 3.9], "bond_A": [1.98, 1.948, 1.948, 1.948, 1.948, 1.98], "bader_charge_e": [1.64, 1.62, 1.62, 1.62, 1.62, 1.64]}, "spacings_between_them_A": [2.765, 2.755, 2.755, 2.755, 2.765], "their_changes_from_the_crystal's_percent": [0.3, -0.1, -0.1, -0.1, 0.3], "each_face's_anions_and_any_foreign_ones_inside": {"top": ["2 Cl on 1 cation at 2.16 Å, -0.59 e", "2 N on 4 cations at 1.94 Å, -1.62 e", "2 NH on 3 cations at 1.94 Å, -1.06 e"], "bottom": ["2 Cl on 1 cation at 2.16 Å, -0.59 e", "2 N on 4 cations at 1.94 Å, -1.62 e", "2 NH on 3 cations at 1.94 Å, -1.06 e"]}, "cell_A": [[6.369, 0.0, 0.0], [0.0, 5.188, 0.0], [0.0, 0.0, 32.8]], "fractional_positions": {"Cl": "0.0034 0.3637 0.7871; 0.5034 0.3630 0.7871; 0.5033 0.8619 0.2129; 0.0033 0.8628 0.2129", "H": "0.0025 0.9369 0.7517; 0.5025 0.9368 0.7517; 0.5033 0.4358 0.2483; 0.0033 0.4359 0.2483", "Ga": "0.0024 0.4938 0.7247; 0.5024 0.4938 0.7247; 0.2523 0.0026 0.6959; 0.7523 0.0026 0.6959; 0.7525 0.5004 0.6400; 0.2525 0.5004 0.6400; 0.5025 0.0006 0.6120; 0.0025 0.0006 0.6120; 0.5028 0.5005 0.5560; 0.0028 0.5005 0.5560; 0.2528 0.0005 0.5280; 0.7528 0.0005 0.5280; 0.2530 0.5004 0.4720; 0.7530 0.5004 0.4720; 0.0030 0.0002 0.4440; 0.5030 0.0002 0.4440; 0.0031 0.5000 0.3880; 0.5031 0.5000 0.3880; 0.7531 0.9997 0.3600; 0.2531 0.9997 0.3600; 0.7532 0.5017 0.3041; 0.2532 0.5017 0.3041; 0.5032 0.9927 0.2754; 0.0032 0.9928 0.2753", "N": "0.0024 0.8690 0.7223; 0.5024 0.8689 0.7223; 0.7525 0.3759 0.6959; 0.2525 0.3759 0.6959; 0.2525 0.8770 0.6401; 0.7525 0.8770 0.6401; 0.5025 0.3771 0.6119; 0.0025 0.3771 0.6119; 0.5028 0.8770 0.5560; 0.0028 0.8770 0.5560; 0.2528 0.3770 0.5280; 0.7528 0.3770 0.5280; 0.2530 0.8768 0.4720; 0.7530 0.8768 0.4720; 0.0030 0.3767 0.4440; 0.5030 0.3767 0.4440; 0.0032 0.8765 0.3881; 0.5032 0.8765 0.3881; 0.7531 0.3763 0.3599; 0.2531 0.3763 0.3599; 0.7532 0.8749 0.3042; 0.2532 0.8749 0.3042; 0.5032 0.3679 0.2777; 0.0032 0.3680 0.2777"}}, "run_times": ["a crystal's r²SCAN+rVV10 relaxation in VASP, with steps from PET-MAD (4 atoms): 391 s on 8 vCPUs (AMD EPYC).", "a search of the faces with the learned potential PET-MAD, 7 runs (24 to 56 atoms): 91 to 303 s each on 16 vCPUs (AMD EPYC, Intel Xeon).", "a film's r²SCAN+rVV10 relaxation in VASP, with steps from PET-MAD, 2 runs (24 atoms): 318 to 389 s each on 16 vCPUs (AMD EPYC).", "a film's r²SCAN+rVV10 relaxation in VASP, with steps from PET-MAD (56 atoms): 945 s on 32 vCPUs (Intel Xeon).", "relaxations with the learned potential PET-MAD, 4 runs (24 to 56 atoms): 16 to 47 s each on 8 vCPUs (AMD EPYC, Intel Xeon).", "a film's single points in VASP, in r²SCAN+rVV10, r²SCAN, PBEsol and the LDA, with Bader's charges by critic2 (56 atoms): 798 s on 32 vCPUs (Intel Xeon).", "a film's one-shot HSE06 single point in VASP, after one in r²SCAN+rVV10 (56 atoms): 1,428 s on 32 vCPUs (Intel Xeon).", "a crystal's single points in VASP, in r²SCAN+rVV10, r²SCAN, PBEsol and the LDA, with Bader's charges by critic2, 3 runs (4 to 8 atoms): 149 to 286 s each on 8 vCPUs (AMD EPYC).", "a crystal's one-shot HSE06 single point in VASP, after one in r²SCAN+rVV10 (8 atoms): 245 s on 16 vCPUs (Intel Xeon).", "a crystal's one-shot HSE06 single point in VASP, after one in r²SCAN+rVV10, 2 runs (4 atoms): 320 to 373 s each on 8 vCPUs (AMD EPYC).", "a film's single points in VASP, in r²SCAN+rVV10, r²SCAN, PBEsol and the LDA, with Bader's charges by critic2 (24 atoms): 377 s on 16 vCPUs (Intel Xeon).", "a film's one-shot HSE06 single point in VASP, after one in r²SCAN+rVV10 (24 atoms): 595 s on 16 vCPUs (Intel Xeon).", "a molecule's r²SCAN+rVV10 relaxation in VASP, and its single points in the other functionals (2 atoms): 239 s on 16 vCPUs (AMD EPYC)."]}